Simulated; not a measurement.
{"formula": "HgS", "space_group": "Pmmn", "property": "effective masses", "method": {"name": "r²SCAN+rVV10 without spin–orbit coupling or phonons, as the bare bands' conductivity masses, averaged over each edge's carriers at 300 K", "program": "The DFT code and BoltzTraP2 26.3.1"}, "notes": ["The layers lie in the ac plane.", "A carrier's mass is the harmonic mean over directions.", "The distance to the next band is the least at one k-point, among the states within 0.1 eV of the edge."], "caution": "Some of these results are doubtful; see the notes after them.", "values": {"electron_mass_mₑ": 0.1, "electron_masses_by_direction_mₑ": {"along a": 0.065, "along c": 0.14, "along b": 0.16}, "electron_mass_within_layers_mₑ": 0.088, "electron_density_of_states_mass_mₑ": 0.1, "effective_density_of_conduction_states_at_300_K_per_cm3": 7.9e+17, "conduction_bottom_at": "Γ", "distance_to_the_next_conduction_band_eV": 1.45, "hole_mass_mₑ": 0.31, "hole_masses_by_direction_mₑ": {"along a": 0.13, "along c": 0.78, "along b": 2.3}, "hole_mass_within_layers_mₑ": 0.22, "hole_density_of_states_mass_mₑ": 0.57, "effective_density_of_valence_states_at_300_K_per_cm3": 1.1e+19, "valence_top_at": "Γ", "distance_to_the_next_valence_band_eV": 0.04}, "measured": ["Measured on HgS (β, F-43m): electron mass 0.028 m_e.", "Measured on HgS (sphalerite, F-43m): electron mass 0.045 m_e.", "Measured on HgS (zinc blende, F-43m): electron mass 0.05 m_e."], "structure": {"origin_choice": 2, "cell": {"a": 4.221, "b": 12.604, "c": 5.672}, "sites": [["Hg", "2a", 0.25, 0.25, 0.0005], ["Hg", "4e", 0.25, 0.6094, 0.572], ["S", "2b", 0.25, 0.75, 0.2569], ["S", "4e", 0.25, 0.0692, 0.2108]], "relaxed_in": "r²SCAN+rVV10", "starting_structure": "a calculated one from the Alexandria database"}, "ground_state": {"method": "r²SCAN+rVV10", "program": "dft", "energy_above_hull_meV_per_atom": 120, "magnetic_order": "none"}, "notes_on_the_results": {"notes": ["The gap of these bands, 0.36 eV, is well under HSE06's with spin–orbit coupling, 0.90, so a light band's mass is probably too light.", "The remaining notes are on the crystal's structure and ground state.", "The crystal's relaxation moved far from the starting structure.", "The crystal lies 120 meV per atom above another structure of this formula, a measured one (COD 9012082) in space group P3_221.", "In r²SCAN+rVV10, a gap as narrow as this crystal's is often half the real one, or less."], "on_the_method": {"known_error": "These bands' gap is far from HSE06's, which our tests don't cover, and a light band's mass can then be off by a factor of two or more."}}, "run_times": {"this_property": ["r²SCAN+rVV10 single point with band energies, 6 runs (12 atoms, 72 k-points): from 7 s (bands at 42 k-points) to 50 s (bands at 320 k-points) on 16 vCPUs (AMD EPYC), summing to 2.0 min.", "BoltzTraP2, band interpolation and Boltzmann transport (12 atoms, 5 bands, 472 irreducible k-points): 16 s on 4 vCPUs (AMD EPYC).", "Together these used 34 vCPU-minutes."]}}